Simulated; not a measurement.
{"formula": "Ba2Ag3In2", "space_group": "Cmcm", "property": "orbital make-up of the electronic states", "method": {"name": "r²SCAN, with Löwdin's projections of the states", "program": "our DFT code", "known_error": "In our tests on 61 crystals, our DFT code and VASP agreed within 0.05 eV on a centre and 1 point on a share nine times in ten, but another choice of orbitals often changes a share by 10 to 60% of itself, and typically moves a centre by 0.1 eV, or by 0.3 for an early metal's d and 0.7 for a metal's p."}, "notes": ["Our DFT code projects the states on free atoms' orbitals, made orthogonal by Löwdin's method, and our own script averages over energy, so counts and shares are approximate.", "A shell's centre is the mean energy of the middle 80% of its filled states, over all its element's atoms, and its marks are the means around their 10% and 90% points. Its count includes its share of the bonds, so a formally empty shell has one too.", "Energies are from the Fermi level, and states are counted down to −12 eV, or −17 for Ba 5p, In 5s and In 5p. A shell may have gaps between its marks, so its centre is a mean and needn't be a level. Weight in a distant band can pull a mark far out, and the centre too.", "Densities of states are of both spins, and are converged to about 5%, except beside narrow peaks and in dips. Those at the Fermi level are averaged over about 0.1 eV, so beside a steep edge they take in its tail.", "The rest of the states lies in shells that aren't named, such as most elements' outer s, or in no orbital, as between the atoms. Most metals' empty p shells aren't projected on, so their neighbours' counts and shares take in part of that weight.", "The empty d shell of Ba is projected on for the shares, and not for the counts.", "The d shell of Ba is wide enough to take in part of the neighbours' states, so its weight at the Fermi level can be too high.", "These states are calculated without spin–orbit coupling, which would split Ba 5p and In 5p."], "values": {"filled_shells": {"Ba 5p": {"electrons_per_atom": 6.0, "centre_eV": -14.17, "lower_mark_eV": -14.4, "upper_mark_eV": -13.9}, "Ag 4d": {"electrons_per_atom": 9.9, "centre_eV": -5.02, "lower_mark_eV": -5.6, "upper_mark_eV": -4.3}, "In 5s": {"electrons_per_atom": 1.4, "centre_eV": -5.32, "lower_mark_eV": -7.5, "upper_mark_eV": -1.7}, "In 5p": {"electrons_per_atom": 2.5, "centre_eV": -2.28, "lower_mark_eV": -6.6, "upper_mark_eV": -0.4}}, "states_at_the_fermi_level_per_eV_per_atom": 0.49, "mean_states_per_eV_per_atom_in_ranges_from_the_fermi_level": {"−1.5 to 0 eV": 0.41, "−0.3 to 0 eV": 0.45, "0 to 0.3 eV": 0.48, "0 to 1.5 eV": 0.61}, "shares_at_the_fermi_level_percent": {"Ba 5d": 40, "In 5p": 31, "In 5s": 3, "Ag 4d": 3, "the rest": 22}, "states_at_the_fermi_level_per_eV_per_atom_of_its_element": {"Ba 5d": 0.7, "Ag 4d": 0.036, "In 5s": 0.055, "In 5p": 0.54}}, "structure": {"cell": {"a": 4.732, "b": 21.049, "c": 8.118}, "sites": [["Ba", "4c", 0, 0.0616, 0.25], ["Ba", "4c", 0, 0.85, 0.25], ["Ag", "4c", 0, 0.2273, 0.25], ["Ag", "8f", 0, 0.4412, 0.0722], ["In", "8f", 0, 0.3065, 0.5589]], "relaxed_in": "r²SCAN", "starting_structure": "a calculated one from the Alexandria database"}, "ground_state": {"method": "r²SCAN", "program": "our DFT code", "energy_above_hull_meV_per_atom": 47, "magnetic_order": "none"}, "notes_on_the_results": {"notes": ["Within 1.5 eV of the Fermi level the density of states, per eV and atom and averaged over about 0.1 eV, is highest (0.79) at the upper end of that range. Within 1.5 eV of the Fermi level it is lowest (0.34) at −1.35 eV."]}, "run_times": {"this_property": ["Our DFT code, r²SCAN single point with density of states, 2 runs (14 atoms, 320 k-points, 1,568-point k-mesh for the density of states): 86 to 88 s each on 16 vCPUs (AMD EPYC).", "Of these, the runs added for the analysis of the shells (methods run: r²SCAN) used 23 vCPU-minutes.", "Of these, the runs added for the analysis of the Fermi level (methods run: r²SCAN) used 23 vCPU-minutes.", "A calculation may also rest on runs that weren't added for it."]}}